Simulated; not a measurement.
{"formula": "NiSb2F12", "space_group": "P-1", "property": "surface energy and band edges", "of": {"face": "(0 0 1)", "termination": "F, with F at 0.64 Å, F at 1.31 Å and Sb at 1.48 Å beneath it as cut"}, "method": {"name": "r²SCAN+U+rVV10 (U = 2.4 eV on Ni) on a slab, with HSE06 for the band edges that are marked so", "program": "dft", "known_error": "Magnets with a gap are untested, and on ten faces of other crystals ionisation energies were on average 0.8 eV too low in r²SCAN and 0.4 eV off in HSE06, and up to 1.7 and 1.1 too low. No slab in those tests had a U."}, "notes": ["The slab was started in the crystal's magnetic order, and no other was tried at the face.", "Layers, chains or molecules can stay where the learned potential left them, with forces under the limit, so the outer atoms' moves are unsure.", "The moments are sizes, for each element's outermost atoms, however deep those lie. Each is within a sphere whose radius is about 0.4 of its atom's shortest bond, so a change in that bond at the face changes the value by that alone.", "The cut breaks no bond between nearest neighbours.", "With a U, the d or f electrons at a face may have several states, and no other was sought.", "The slab is bare and stoichiometric. A learned potential (PET-OMat) chose its cut and starting positions, from which r²SCAN+U+rVV10 relaxed it, with its middle held. A reconstruction may have been missed.", "The values leave out spin–orbit coupling.", "The remaining notes are on the crystal's structure and ground state.", "In our tests on five chlorides and bromides, the gap in r²SCAN with a U was up to 1.5 eV too narrow. We have tested no fluoride, whose gap may be several eV too narrow.", "r²SCAN+U+rVV10 can choose the wrong magnetic order, or give one to a crystal that really has none."], "structure": {"cell": {"a": 4.903, "b": 5.337, "c": 8.485, "alpha": 74.49, "beta": 89.78, "gamma": 62.97}, "sites": [["Ni", "1a", 0, 0, 0], ["Sb", "2i", 0.2624, 0.511, 0.7343], ["F", "2i", -0.0019, 0.7331, 0.8727], ["F", "2i", 0.0371, 0.2588, 0.4479], ["F", "2i", 0.0665, 0.2615, 0.8018], ["F", "2i", 0.4585, 0.7454, 0.0594], ["F", "2i", 0.4545, 0.7465, 0.7143], ["F", "2i", 0.4595, 0.7462, 0.3692]], "relaxed_in": "r²SCAN+U+rVV10 (U = 2.4 eV on Ni)", "starting_structure": "a guess, made by putting other elements into another crystal's structure, and relaxing or resizing it with learned potentials", "slab": {"atoms": 90, "thickness_A": 24.3, "surface_cell": {"a": 4.9, "b": 9.51, "gamma": 89.7}}}, "values": {"surface_energy_J_per_m2": 0.15, "cleavage_energy_meV_per_A2": 18.9, "ionisation_energy_eV": 10.75, "electron_affinity_eV": 5.91, "ionisation_energy_hse06_eV": 11.42, "electron_affinity_hse06_eV": 5.58, "gap_at_face_eV": 4.84, "tensile_surface_stress_averaged_over_directions_N_per_m": 0.0, "outer_atoms_move_out_from_slab_middle_A": {"F": 0.01}, "moment_within_spheres_of_topmost_atoms_μB": {"Ni": 1.77}, "their_moment_within_spheres_in_the_crystal_μB": {"Ni": 1.77}}, "ground_state": {"method": "r²SCAN+U+rVV10", "program": "dft", "energy_above_hull_meV_per_atom": 0, "magnetic_order": "antiferromagnetic"}, "run_times": {"this_property": ["The learned potential PET-OMat, first guess at the structure, which DFT may not use (30 atoms): 15 s on 4 vCPUs (AMD EPYC).", "The learned potential PET-OMat, screening and relaxations of candidate slabs, 4 runs: from 1.7 min (at most 96 atoms, 1 face) to 9.0 min (at most 96 atoms, 11 faces) on 16 vCPUs (Intel Xeon), summing to 19 min.", "r²SCAN+U+rVV10 relaxation in a fixed cell, 6 runs (spin-polarised, cell with vacuum): from 45 s (90 atoms, 8 k-points, 3 steps) to 4.4 min (150 atoms, 4 k-points, 6 steps) on 16 vCPUs, summing to 14 min.", "r²SCAN+U+rVV10 single point, 12 runs (spin-polarised): from 10 s (30 atoms, 28 k-points) to 3.1 min (90 atoms, 15 k-points, cell with vacuum) on 16 vCPUs, summing to 14 min.", "r²SCAN+U+rVV10 single point with band energies, 5 runs (spin-polarised): from 14 s (30 atoms, 24 k-points, bands at 1 k-point) to 11 min (150 atoms, 4 k-points, bands at 14 k-points, cell with vacuum) on 16 vCPUs, summing to 21 min.", "HSE06 single point with band energies (30 atoms, 16 k-points, bands at 3 k-points, spin-polarised): 73 s on 16 vCPUs (AMD EPYC).", "HSE06 single point, 3 runs (spin-polarised, cell with vacuum): from 3.4 min (60 atoms, 6 k-points) to 11 min (90 atoms, 4 k-points) on 16 vCPUs, summing to 20 min.", "Together these used 24 vCPU-hours.", "These runs were for 3 cuts of its faces together."]}}